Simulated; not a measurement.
{"formula": "NbMnRuIr", "space_group": "F-43m", "property": "orbital make-up of the electronic states", "method": {"name": "r²SCAN, with Löwdin's projections of the states", "program": "our DFT code", "known_error": "In our tests on 61 crystals, our DFT code and VASP agreed within 0.05 eV on a centre and 1 point on a share nine times in ten, but another choice of orbitals often changes a share by 10 to 60% of itself, and typically moves a centre by 0.1 eV, or by 0.3 for an early metal's d and 0.7 for a metal's p."}, "notes": ["Our DFT code projects the states on free atoms' orbitals, made orthogonal by Löwdin's method, and our own script averages over energy, so counts and shares are approximate.", "A shell's centre is the mean energy of the middle 80% of its filled states, over all its element's atoms, and its marks are the means around their 10% and 90% points. Its count includes its share of the bonds, so a formally empty shell has one too.", "Energies are from the Fermi level, and states are counted down to −12 eV, or −17 for Nb 4d. A shell may have gaps between its marks, so its centre is a mean and needn't be a level. Weight in a distant band can pull a mark far out, and the centre too.", "Densities of states are of both spins, and are converged to about 5%, except beside narrow peaks and in dips. Those at the Fermi level are averaged over about 0.1 eV, so beside a steep edge they take in its tail.", "The rest of the states lies in shells that aren't named, such as most elements' outer s, or in no orbital, as between the atoms. Most metals' empty p shells aren't projected on, so their neighbours' counts and shares take in part of that weight.", "These states are calculated without spin–orbit coupling, which would split Ir 5d.", "The remaining notes are on the crystal's structure and ground state.", "r²SCAN can give a metal moments that are too large, or that the real one lacks, and can choose the wrong order."], "structure": {"cell": {"a": 6.221}, "sites": [["Nb", "4a", 0, 0, 0], ["Mn", "4b", 0.5, 0.5, 0.5], ["Ru", "4c", 0.25, 0.25, 0.25], ["Ir", "4d", 0.75, 0.75, 0.75]], "relaxed_in": "r²SCAN", "starting_structure": "a calculated one from the Alexandria database"}, "values": {"filled_shells": {"Nb 4d": {"electrons_per_atom": 4.1, "centre_eV": -3.56, "lower_mark_eV": -5.6, "upper_mark_eV": -1.1}, "Mn 3d": {"electrons_per_atom": 5.5, "centre_eV": -3.03, "lower_mark_eV": -5.0, "upper_mark_eV": -1.2}, "Ru 4d": {"electrons_per_atom": 7.4, "centre_eV": -2.8, "lower_mark_eV": -5.1, "upper_mark_eV": -1.0}, "Ir 5d": {"electrons_per_atom": 8.0, "centre_eV": -3.68, "lower_mark_eV": -5.3, "upper_mark_eV": -1.5}}, "states_at_the_fermi_level_per_eV_per_atom": 0.16, "mean_states_per_eV_per_atom_in_ranges_from_the_fermi_level": {"−1.5 to 0 eV": 0.7, "−0.3 to 0 eV": 0.15, "0 to 0.3 eV": 0.21, "0 to 1.5 eV": 0.87}, "shares_at_the_fermi_level_percent": {"Nb 4d": 29, "Ru 4d": 18, "Mn 3d": 15, "Ir 5d": 12, "the rest": 25}, "states_at_the_fermi_level_per_eV_per_atom_of_its_element": {"Nb 4d": 0.18, "Mn 3d": 0.096, "Ru 4d": 0.11, "Ir 5d": 0.078}}, "ground_state": {"method": "r²SCAN", "program": "our DFT code", "energy_above_hull_meV_per_atom": 0, "magnetic_order": "ferromagnetic"}, "notes_on_the_results": {"notes": ["Within 1.5 eV of the Fermi level the density of states, per eV and atom and averaged over about 0.1 eV, is highest (1.54) at +1.05 eV. Within 1.5 eV of the Fermi level it is lowest (0.15) at −0.10 eV."]}, "run_times": {"this_property": ["Our DFT code, r²SCAN single point with density of states (4 atoms, 10×10×10 k-mesh, 18×18×18 k-mesh for the density of states, spin-polarised): 56 s on 4 vCPUs (AMD EPYC)."]}}